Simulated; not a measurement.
{"formula": "Y6VO12", "space_group": "R-3", "property": "magnetic ground state among collinear orders", "method": {"name": "r²SCAN", "program": "dft", "known_error": "On oxides and halides that come out as metals without a U in our tests, it told rightly whether a magnet has a net moment or is an antiferromagnet in 25 of 44, and gave moments to 32 of 38 that have no magnetic order. Its competing phases and elements may have used one too. Put on one zero, their energies agreed within 0.13 meV per atom in nine of ten, but about one magnetic run in fifty ended in another state."}, "notes": ["The moments are spins alone, and a site's is that within a sphere whose radius is about 0.4 of its atom's shortest bond.", "A label such as O1 counts that element's sites, in the structure's order.", "Without a U, r²SCAN can turn an insulating oxide or halide with moments into a metal.", "r²SCAN can give a metal moments that are too large, or that the real one lacks, and can choose the wrong order."], "caution": "Some of these results are doubtful; see the notes after them.", "structure": {"cell": {"a": 9.662, "c": 9.26}, "sites": [["Y", "18f", 0.0521, 0.2626, 0.6509], ["V", "3a", 0, 0, 0], ["O", "18f", 0.0377, 0.2252, 0.4023], ["O", "18f", 0.0424, 0.1847, 0.891]], "relaxed_in": "r²SCAN", "starting_structure": "a calculated one from the Alexandria database"}, "values": {"magnetic_order": "ferromagnetic", "kind_of_order_is_decided_in_this_method": true, "net_moment_μB_per_formula_unit": 1.0, "magnetisation_T": 0.047, "site_moments_μB": {"O1": 0.16}, "spin_polarisation_at_fermi_level_percent": -100, "whole_band_gap_of_the_insulating_spin_eV": 2.41, "list_of_orders": [{"order": "parallel spins", "energy_meV_per_magnetic_atom": 0}, {"order": "no moments", "energy_meV_per_magnetic_atom": 13.3}]}, "ground_state": {"method": "r²SCAN", "program": "dft", "energy_above_hull_meV_per_atom": 99}, "notes_on_the_results": {"notes": ["By their coarse meshes of k-points, the list's energies can be several meV off.", "The polarisation is averaged over about 0.1 eV, and is negative since it favours the minority spin.", "This is the lowest state found from seven collinear starts. The list's distances and energies, per magnetic atom, are from rougher runs with fewer k-points, on the structure relaxed from parallel spins. With the two compared states relaxed and with the full k-points, the best other state lies 13.0 meV per magnetic atom higher. The atoms that count as magnetic here are half of the O.", "The ground state's Fermi level lies about 0.1 eV below a gap of about 2.1 eV, with 1 hole between them for every 19 atoms. It is a half-metal, with its gap in the majority spin."]}}